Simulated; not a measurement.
{"film": "CoAl", "face": "CoAl(110)", "precursor": "Co(iPr-amd)2", "co_reactants": ["AlH(CH3)2"], "abbreviations": {"HiPr-amd": "N,N'-diisopropylacetamidine, C8H18N2", "iPr-amd": "N,N'-diisopropylacetamidinate, C8H17N2"}, "about": "A calculated cycle of thermal atomic layer deposition (ALD), in growth on one face of the film itself, so it says nothing of nucleation on another material. Its values are calculated, and use a measurement only where they say so. The precursor and the process may never have been tried, and volatility wasn't calculated. * marks an adsorbed species, (g) a gas and (s) a solid. Formulas show which atoms are joined, and no multiple bonds.", "caveat": "In rev-vdW-DF2's tests of this slab with Cl, CO and an adatom, a finer k-mesh than the energies' moved an energy of adsorption by up to 0.02 eV (0.8%), a wider cell (where the site was the same) by 0.006 eV (0.3%), and more held layers by 0.04 eV (1.9%), where the percentages are of those energies' mean size. The clean slab has no moment in rev-vdW-DF2, but r²SCAN+rVV10 has a magnetic state that is 41 meV an atom lower, which isn't used.", "series": ["Thermal ALD on CoAl(110) with AlH(CH3)2, in which the metal's precursor changes", "Thermal ALD on CoAl(110) from Co(iPr-amd)2, in which the co-reactant changes", "Thermal ALD from Co(iPr-amd)2 and AlH(CH3)2, in which the film or its face changes"], "conditions": "Co(iPr-amd)2 at 10 Pa for 2 s, then AlH(CH3)2 at 100 Pa for 10 s, each followed by 5 s in vacuum. Single AlH(CH3)2 units are in equilibrium with larger molecules, which are taken to land as such units with no barrier.", "method": {"slab": "The slab was cut from the crystal at rev-vdW-DF2's lattice (a = 2.839 Å), and is 6.2 Å thick, with its lowest 50% of atoms held and Al and Co outermost. It's the face that NiAl and RhAl have lowest in rev-vdW-DF2, and its surface energy is 5% above that of CoAl's own lowest, (210), at the middle of the film's range of chemical potentials.", "dft": "Plane-wave PAW DFT in our DFT code. Each adsorbed fragment and each step was calculated alone on a slab about 11 to 14 Å wide. Learned potentials proposed poses and paths, and rev-vdW-DF2 gave the structures and the adsorbates' harmonic vibrations. r²SCAN+rVV10, optB88-vdW and RPBE are single points on those. optB88-vdW is close kin to rev-vdW-DF2, so their agreement shows little. RPBE has no dispersion, and can leave a molecule unbound on those structures, which acts as a false barrier to its landing, so its kinetics means little for bulky precursors. r²SCAN+rVV10 would make this slab a magnet, so for states with a moment it ran without spin, and rev-vdW-DF2's change with spin was added. ", "network": "The steps were listed by rule: the loss of each ligand, the scissions of small fragments, chosen transfers of H and of ligands, and the ways to volatile products. A step outside that list may be faster. A metal complex or silane that any of our cycles doses is taken only in the pose in which it lands, even where a step makes it on the face. Some have a form that is lower by 0.2 to about 2 eV, so such a step can be far too slow. A larger ligand breaks down only by the one or two routes that a rough search with the learned potential PET-MAD found easiest, and takes H in one order. That choice matters: for one Ru precursor, adding other cycles' carbon fragments cut the growth 7 to 600 times, and the precursor's own deposition thousands of times. The co-reactant by itself runs on all this cycle's steps, which depend on the precursor's ligands, so its own deposit, and whether growth counts as self-limited, can differ greatly between cycles on one face.", "rates": "Harmonic transition-state theory, on the adsorbates' own modes less a saddle's lowest, with those under 50 cm⁻¹ raised to that, and ideal gases with their full entropy. There's no tunnelling, and equivalent paths count once. Diffusion and a molecule's landing in its adsorbed state are assumed to have no barrier. An atom joins or leaves a solid, with no barrier, as a bare adatom. On a flat face a lone one usually lies well above the solid, so the last ligand may leave more easily at a real step or island. A metal atom can also do so with one of the face's O, as at a kink, and in a further run with one halogen. Either can give etching, which may or may not be real. Where DFT's layers of a compound film's own elements, or of Al or Zn, gather into islands, atoms also pass straight between those and the solids, which can speed etching as well as growth, though a step's values are a lone adatom's. Other atoms first have to leave theirs.", "simulation": "Our own mean-field rate equations, with 15 sites a nm² and nothing fitted to measurements, ran from the clean face for up to 100 cycles. Residues can go on building up for thousands, so even a growth that isn't marked as still changing may later fall, or stop. By-products never return, one with a metal, Si or B but no C or H leaves no faster than its vapour pressure in that functional allows (where it isn't also a reactant, and the calculated solids and 100 Pa of O2 can make it up; RPBE's is often many powers of ten above the others', and can give false etching), and the face keeps its structure. In a cycle, residues stay on top and block the face, and a solid that their chemical potentials favour is only noted. The precursor was also run by itself, on the steps that all its cycles on this face share, and once more with its metal's carbides, nitrides, oxides and phosphides free to grow and one atomic layer of the film within reach. Any carbon of its own can also become graphite, with no barrier, in a third such run, and in no other. In those three its own O, and its N except on a nitride, are crowded as its other fragments are. No other solid has a surface of its own, so the model can miss the growth of an oxide that ends a real window. The cycles ended sooner only where they repeated exactly, or were very slow to integrate. Any others are marked as still changing if their deposit varied by over 5% plus 0.005 atoms a nm² in the last 30, unless they swing. A swing's mean can depend on the time steps. The metal and each calculated compound of the film's two elements can grow, with no barrier to nucleation or to mixing, though a bare metal atom reaches a compound only through its pure solid, and one atomic layer of the earlier film can react in each cycle, or in the whole of a reactant's run by itself. Many windows rest on that depth. Bare foreign adatoms that are under 1e-20 a site name no solid, unless the face also holds islands of them, or bare carbon chains.", "crowding": "A fragment's binding weakens as in DFT's layers of it, or of one with the same two or more atoms other than H, and steeply beyond the densest, which a small cell can make too sharp for a large ligand. Any other, and NH3, is raised by the layer's spreading pressure times its van der Waals footprint, and if it's volatile by at most its binding. Any attraction in DFT's layers is left out, unless single atoms gather into islands. A gas with a calculated vapour pressure counts as volatile above 1e-4 Pa, a sharp switch that can itself start or stop the growth. Only this cycle's own layers lend their curves, so another cycle on this face may crowd the same fragment differently. A molecule that may lie on top of the layer takes almost no room, so one that evaporates slowly can pile up past a layer. A metal complex's saddle is raised as its reactants are, and any other by the mean of its two sides. There are no hydrogen bonds between unlike species, so NH3 and H2O are hindered too much. In 5678 of our rev-vdW-DF2 calculations of a fragment or a saddle in a layer of another, made after this rule was chosen, the mean rise was 0.52 eV, and 0.80 eV by this rule, whose mean error was 0.50 eV (77% of the rises' mean size). 40% of those layers were of O, CO, Cl or F, and 75% on pure metals. A full layer can jam, since a step's products need their whole size in it, which can give a false lack of growth. Growth can be very sensitive to those sizes: making one residue 7% smaller cut one cycle's a hundredfold, and giving fragments that differ only in H their own sizes, in place of one, moved some onsets by over 200 K, in several functionals alike. The model also assumes that H crowds only H, that bare metal atoms crowd only each other, that a co-reactant's own O, N, halogen, Si, B, Al or Zn species crowd only each other (but for O beside a halide or oxide precursor), and that all the rest crowd each other. In DFT's layers those groups do crowd each other. The assumption stands in for a real layer's defects and for reactions on top of it, so the groups' amounts can add up to more than a real face holds. One further run has a single group. Where a layer was calculated in two cells, and its lone fragment binds more strongly in the wider one than in the narrower, that gain is left out, as is any smaller repulsion."}, "checks_against_measurements": ["This model missed our pass mark against published processes (70% of each outcome right, and temperatures within 50 K, better than guessing their median and 75% in order). So did an earlier version, whose cases guided its changes. It ran at its own doses, on flat faces, and is fitted to no case, but wasn't built blind to any. Growth counted, self-limited or not, at any temperature that the paper tried, unless one foreign solid stayed favoured. The figures are rev-vdW-DF2's. Its new cases are too few for a pass. Of 6 processes that grew the metal, it grew it in 3, but all of those are just old cases with one more dose. In 6 that grew an oxide or a nitride, it grew no metal, but nothing else either. For 7 precursors, its temperatures of decomposition were a mean 219 K from the published ones (42% of the absolute temperature; +162 K with its sign), or 120 K (23%; +40 K) if their carbon can become graphite, against 85 K for guessing their median. Many of the published ones are only upper bounds, and one is disputed. On the old cases, which are no test of the changes, it grew the metal in 19 of the 24 that did (RPBE in 4, and rev-vdW-DF2 in 2 if every adsorbate crowds every other), and wrongly in 3 of the 11 that didn't. It was off by 78 K (16%; +58 K) in 18 lowest reported temperatures of growth, against 47 K for guessing, and by 267 K (50%; +255 K) in 8 of decomposition, or 126 K (24%; +37 K) with graphite, against 86 K. Temperatures outside 50 to 650 °C count as those ends, and without graphite 9 of the 15 precursors didn't decompose below 650 °C. Most of the processes that grew the metal burn the ligands of Ru, Rh or Ir, and none confirms the model's growth from a chloride, or of a silicide or an aluminide.", "Against the tabulated enthalpies of 26 whole reactions of 12 precursors (halides, carbonyls and RuO₄), for each molecule of precursor, the mean absolute error was 1.57 eV (47% of the mean size) in rev-vdW-DF2, 1.59 (47%) in r²SCAN+rVV10, 1.94 (57%) in optB88-vdW and 1.76 (52%) in RPBE. Every one was too far uphill in every method, so the methods' spread doesn't show this error. VASP repeated three of them in all but RPBE, and was a further 0.05 to 0.36 eV uphill (2% to 13% of the error). In rev-vdW-DF2, 93 differences between them of over 0.3 eV (5.1 on average) were 15% off, and 95% had the right sign. So rev-vdW-DF2 missed our pass mark (0.5 eV and 15%). For 3 that burn two precursors' ligands, the mean absolute error was 5.53 eV (8.9% of the mean size) in rev-vdW-DF2, 4.46 (7.1%) in r²SCAN+rVV10, 5.67 (9.1%) in optB88-vdW and 4.88 (7.8%) in RPBE. So rev-vdW-DF2 missed our pass mark (the same).", "Against 15 barriers of small molecules on Ru, Rh, Ir and NiAl, derived from measurements (three are those of functionals that match molecular beams, one of them RPBE), the mean absolute error was 0.41 eV (46% of the mean size) in rev-vdW-DF2, 0.50 (55%) in r²SCAN+rVV10, 0.35 (39%) in optB88-vdW and 0.16 (18%) in RPBE. On average rev-vdW-DF2 put the 7 from the gas 0.56 eV (77%) too low, the 5 splittings on the surface 0.29 eV (31%) too low and the 3 recombinations 0.28 eV (22%) too high. In rev-vdW-DF2, 29 differences between them of over 0.2 eV (0.87 on average) were 58% off, and 86% had the right sign. So rev-vdW-DF2 missed our pass mark (0.2 eV and 25%, with differences under 50% off and 85% right in sign). RPBE met it. Trends between faces are barely tested. No measured case had a halogen, a precursor or a large ligand, or was on Mo or a silicide.", "Against 9 binding energies of H, O and small molecules on Ru, Rh and Ir, derived from measurements, the mean absolute error was 0.33 eV (29% of the mean size) in rev-vdW-DF2, 0.49 (43%) in r²SCAN+rVV10, 0.33 (29%) in optB88-vdW and 0.29 (25%) in RPBE. In rev-vdW-DF2, all of them were too strong. RPBE's error is mostly that of NH₃ and two alkanes, which it binds too weakly or not at all. In rev-vdW-DF2, 7 differences between them of over 0.2 eV (0.61 on average) were 25% off, and 100% had the right sign. So rev-vdW-DF2 missed our pass mark (0.2 eV and 25%, with differences under 50% off and 85% right in sign). Trends between faces are barely tested. No measured case had a halogen, a precursor or a large ligand, or was on Mo or a compound."], "this_network": {"fragments": 78, "steps": {"with a saddle": 109, "with no saddle on their lowest proposed path": 4, "with an estimated top": 2}, "layers": 15}, "how_steps_are_given": "Each functional's list is the reaction energy and the barrier (electronic, in eV), and log10 of the rate constant per second at 200, 300 and 400 °C. All are for the bare face, and count from reactants that lie apart, so crowding changes them. A rate is the constant times each reactant's coverage, and a landing's is for one site at its dose's pressure. The bonds and the prefactor are rev-vdW-DF2's, and the prefactor goes with the electronic barrier at 300 °C. The lists of fastest steps rank only scissions, chosen transfers and desorption, and not additions or most other reverse steps, which may be faster.", "cycle": {"simulation": "rev-vdW-DF2's at 400 °C", "outcome": "the cycles deposit an excess of the co-reactant's metal, with solid C favoured; the co-reactant by itself, from the clean face, goes on depositing its own metal", "route": "A closed route for one unit of film, which doesn't run at any useful rate. It's pieced together from the commonest steps in any of that simulation's cycles, with a preference for taking up a co-reactant and for ordinary by-products.", "net": {"reaction": "Co(iPr-amd)2(g) + AlH(CH3)2(g) → CoAl(s) + 2 CH3CN(g) + 5 C2H4(g) + 2 HCN(g) + 5/2 H2(g) + 2 CH4(g)", "electronic energy, and free energy at 200, 300 and 400 °C with each gas at 1 bar, in eV": {"rev-vdW-DF2": [6.74, -2.61, -4.3, -5.98], "r²SCAN+rVV10": [8.31, -1.03, -2.72, -4.4], "optB88-vdW": [6.65, -2.7, -4.39, -6.07], "RPBE": [4.13, -5.21, -6.9, -8.58]}, "agreement": "The functionals agree on the sign at 300 °C, where they differ by up to 4.18 eV, or 91% of its mean size.", "by_other_methods": {"about": "Enthalpy at 298 K, partly from measurement. The gases and the solid's free atoms are in each method, in Gaussians, with rev-vdW-DF2's vibrations. The atoms condense by their elements' measured enthalpies of sublimation (CRC Handbook, 2000), and a compound forms from its elements in rev-vdW-DF2. It has no spin–orbit coupling, whose lowering of a heavy atom would put deposition further downhill. No rate or simulation uses it. Against the tabulated enthalpies of 12 reductions of gaseous halides and oxides by H₂, the mean absolute error was 0.46 eV (20% of the mean size) in ωB97M-V, 0.55 (23%) in ωB97M(2) and 0.35 (15%) in CCSD(T). So ωB97M-V missed our pass mark (0.5 eV and 15%). On the 26 reactions by which the slabs' methods were checked, the mean absolute error was 0.72 eV (21% of the mean size) in ωB97M-V, 0.85 (25%) in ωB97M(2) and 0.32 (9.4%) in CCSD(T). On the 3 that burn ligands, the mean absolute error was 1.68 eV (2.7% of the mean size) in ωB97M-V, 1.68 (2.7%) in ωB97M(2) and 0.32 (2.1%) in CCSD(T) (on the 1 that gave a value). No scored case had Rh or Ir. The double hybrid ωB97M(2) can break down on Ni and Co complexes: it gives 4.0 eV for Ni(CO)4 → Ni + 4 CO, over twice CCSD(T)'s 1.9. No scored case had Co.", "enthalpy_at_25_°C_eV": {"ωB97M-V": 5.96, "ωB97M(2)": 5.98}}}, "doses": [{"dose": "Co(iPr-amd)2", "sum": "Co(iPr-amd)2(g) + Al* + 43/3 CHCC* → CoAl(s) + 2 CH3CN(g) + 53/3 CH2CC* + 2 HCN(g) + 5/2 H2(g)", "steps": [{"step": "Co(iPr-amd)2(g) → Co(iPr-amd)2*", "rev-vdW-DF2": [-2.75, 0.0, 3.6, 3.6, 3.6], "r²SCAN+rVV10": [-2.15, 0.0, 3.6, 3.6, 3.6], "optB88-vdW": [-2.95, 0.0, 3.6, 3.6, 3.6], "RPBE": [0.74, 0.74, -12.5, -11.1, -10.1]}, {"step": "Co(iPr-amd)2* → Co(CH3CH(CH2)NC(CH3)NCH(CH3)CH3)(iPr-amd)* + H*", "rev-vdW-DF2": [-1.08, 0.47, 5.8, 6.5, 7.0], "r²SCAN+rVV10": [-1.19, 9.4, 9.5, 9.6], "optB88-vdW": [-0.88, 0.77, 2.6, 3.9, 4.8], "RPBE": [-0.44, 1.42, -4.3, -1.8, -0.1], "bonds_at_the_saddle": "C–H 1.48 Å", "log10_prefactor": 10.7}, {"step": "Co(CH3CH(CH2)NC(CH3)NCH(CH3)CH3)(iPr-amd)* → Co(iPr-amd)* + CH3CH(CH2)NC(CH3)NCH(CH3)CH3*", "rev-vdW-DF2": [-0.95, 0.93, 2.8, 4.5, 5.7], "r²SCAN+rVV10": [0.73, 4.9, 6.2, 7.1], "optB88-vdW": [-0.77, 1.02, 1.8, 3.7, 5.0], "RPBE": [-1.05, 1.17, 0.2, 2.4, 3.9], "bonds_at_the_saddle": "Co–N 2.42 Å", "log10_prefactor": 12.7}, {"step": "Co(iPr-amd)* → Co* + iPr-amd*", "rev-vdW-DF2": [-0.01, 0.48, 7.7, 8.6, 9.3], "r²SCAN+rVV10": [0.7, 5.4, 6.8, 7.7], "optB88-vdW": [0.06, 0.45, 8.0, 8.9, 9.5], "RPBE": [0.39, 0.42, 8.0, 8.8, 9.4], "bonds_at_the_saddle": "Co–N 2.45 Å", "log10_prefactor": 12.9}, {"step": "iPr-amd* → CH3CH(CH2)NC(CH3)NCH(CH3)CH3* + H*", "rev-vdW-DF2": [-0.71, 0.37, 10.4, 10.9, 11.3], "r²SCAN+rVV10": [-0.93, 0.28, 11.4, 11.7, 11.9], "optB88-vdW": [-0.59, 0.47, 9.4, 10.0, 10.5], "RPBE": [-0.55, 0.43, 9.7, 10.3, 10.7], "bonds_at_the_saddle": "C–H 1.45 Å", "log10_prefactor": 14.1}, {"step": "CH3CH(CH2)NC(CH3)NCH(CH3)CH3* → CH3CH(CH)NC(CH3)NCH(CH3)CH3* + H*", "times": "2", "rev-vdW-DF2": [-0.18, 0.38, 10.3, 10.9, 11.3], "r²SCAN+rVV10": [-0.18, 0.39, 10.2, 10.7, 11.1], "optB88-vdW": [0.42, 9.9, 10.5, 10.9], "RPBE": [0.43, 9.7, 10.4, 10.8], "bonds_at_the_saddle": "C–H 1.68 Å", "log10_prefactor": 14.2}, {"step": "CH3CH(CH)NC(CH3)NCH(CH3)CH3* → CH3CH(CH3)NC(CH3)N* + CH3CHCH*", "times": "2", "rev-vdW-DF2": [-0.6, 0.83, 5.7, 7.0, 8.0], "r²SCAN+rVV10": [-0.53, 0.9, 4.9, 6.4, 7.5], "optB88-vdW": [-0.66, 0.83, 5.6, 7.0, 8.0], "RPBE": [-1.08, 0.8, 5.9, 7.3, 8.2], "bonds_at_the_saddle": "C–N 2.12 Å", "log10_prefactor": 14.3}, {"step": "CH3CH(CH3)NC(CH3)N* → CH3CH(CH2)NC(CH3)N* + H*", "times": "2", "rev-vdW-DF2": [-0.48, 0.53, 7.6, 8.3, 8.9], "r²SCAN+rVV10": [-0.89, 10.0, 10.3, 10.5], "optB88-vdW": [-0.23, 0.72, 5.6, 6.7, 7.4], "RPBE": [0.87, 4.0, 5.4, 6.3], "bonds_at_the_saddle": "C–H 1.47 Å", "log10_prefactor": 13.0}, {"step": "CH3CH(CH2)NC(CH3)N* → CH3C(N)NCH(CH2)CH2* + H*", "times": "2", "rev-vdW-DF2": [0.0, 1.05, 3.4, 5.1, 6.3], "r²SCAN+rVV10": [1.0, 4.0, 5.6, 6.7], "optB88-vdW": [0.12, 1.17, 2.1, 4.1, 5.4], "RPBE": [0.28, 1.31, 0.6, 2.8, 4.3], "bonds_at_the_saddle": "C–H 1.52 Å", "log10_prefactor": 14.3}, {"step": "CH3C(N)NCH(CH2)CH2* → CH3C(N)NCH(CH)CH2* + H*", "times": "2", "rev-vdW-DF2": [0.47, 9.3, 10.0, 10.5], "r²SCAN+rVV10": [-0.15, 0.5, 8.9, 9.7, 10.3], "optB88-vdW": [-0.1, 0.52, 8.7, 9.5, 10.1], "RPBE": [-0.09, 0.52, 8.7, 9.5, 10.1], "bonds_at_the_saddle": "C–H 1.72 Å", "log10_prefactor": 14.1}, {"step": "CH3C(N)NCH(CH)CH2* → CH3C(N)N* + CH2CHCH*", "times": "2", "rev-vdW-DF2": [-0.43, 0.64, 7.1, 8.2, 9.0], "r²SCAN+rVV10": [-0.36, 0.66, 6.8, 8.0, 8.8], "optB88-vdW": [-0.46, 0.59, 7.6, 8.6, 9.3], "RPBE": [-0.61, 0.58, 7.7, 8.7, 9.4], "bonds_at_the_saddle": "C–N 2.10 Å", "log10_prefactor": 13.8}, {"step": "CH3C(N)N* → CH3CN* + N*", "times": "2", "rev-vdW-DF2": [-0.44, 1.26, 1.0, 3.2, 4.8], "r²SCAN+rVV10": [-0.68, 1.21, 3.7, 5.2], "optB88-vdW": [-0.37, 1.23, 1.3, 3.5, 5.1], "RPBE": [-0.32, 1.25, 1.0, 3.3, 4.9], "bonds_at_the_saddle": "C–N 2.03 Å", "log10_prefactor": 14.3}, {"step": "CH2CHCH* → CHCHCH* + H*", "times": "2", "rev-vdW-DF2": [-0.19, 0.41, 9.5, 10.1, 10.5], "r²SCAN+rVV10": [-0.3, 0.32, 10.5, 10.9, 11.2], "optB88-vdW": [-0.18, 0.43, 9.4, 10.0, 10.4], "RPBE": [0.07, 0.54, 8.2, 9.0, 9.6], "bonds_at_the_saddle": "C–H 1.64 Å", "log10_prefactor": 13.7}, {"step": "CH3CHCH* → CH3CHC* + H*", "times": "2", "rev-vdW-DF2": [-0.48, 0.35, 11.0, 11.5, 11.9], "r²SCAN+rVV10": [-0.59, 0.38, 10.8, 11.3, 11.7], "optB88-vdW": [-0.43, 0.36, 10.9, 11.5, 11.8], "RPBE": [-0.44, 11.4, 11.9, 12.2], "bonds_at_the_saddle": "C–H 1.56 Å", "log10_prefactor": 14.6}, {"step": "CHCHCH* → C2H2* + CH*", "times": "2", "rev-vdW-DF2": [-0.81, 0.38, 9.1, 9.8, 10.3], "r²SCAN+rVV10": [-1.02, 0.29, 10.0, 10.6, 11.0], "optB88-vdW": [-0.74, 0.45, 8.3, 9.2, 9.8], "RPBE": [-0.9, 0.26, 10.3, 10.8, 11.2], "bonds_at_the_saddle": "C–C 1.86 Å", "log10_prefactor": 13.1}, {"step": "CH3CHC* → CH3CC* + H*", "times": "2", "rev-vdW-DF2": [-0.17, 0.75, 6.9, 8.1, 9.0], "r²SCAN+rVV10": [-0.23, 0.76, 6.8, 8.0, 8.9], "optB88-vdW": [0.8, 6.4, 7.7, 8.6], "RPBE": [-0.1, 0.79, 6.5, 7.8, 8.7], "bonds_at_the_saddle": "C–H 1.44 Å", "log10_prefactor": 14.7}, {"step": "CH3CC* → CH2CC* + H*", "times": "2", "rev-vdW-DF2": [0.12, 0.99, 3.4, 4.9, 6.0], "r²SCAN+rVV10": [0.1, 1.0, 3.2, 4.8, 5.9], "optB88-vdW": [0.16, 1.05, 2.7, 4.4, 5.5], "RPBE": [0.19, 1.15, 1.6, 3.5, 4.8], "bonds_at_the_saddle": "C–H 1.59 Å", "log10_prefactor": 13.6}, {"step": "CH3CN* → CH3CN(g)", "times": "2", "rev-vdW-DF2": [2.17, 2.17, -5.2, -1.4, 1.4], "r²SCAN+rVV10": [2.52, 2.52, -9.0, -4.4, -1.3], "optB88-vdW": [2.06, 2.06, -4.2, -0.5, 2.1], "RPBE": [1.17, 1.17, 5.4, 7.4, 8.8], "log10_prefactor": 17.7}, {"step": "C2H2* → CHC* + H*", "times": "2", "rev-vdW-DF2": [0.25, 1.17, 2.9, 4.8, 6.2], "r²SCAN+rVV10": [0.3, 1.26, 1.9, 4.0, 5.5], "optB88-vdW": [0.25, 1.21, 2.4, 4.5, 5.9], "RPBE": [0.32, 1.18, 2.8, 4.7, 6.2], "bonds_at_the_saddle": "C–H 1.58 Å", "log10_prefactor": 15.1}, {"step": "CHC* → C2* + H*", "times": "2", "rev-vdW-DF2": [0.28, 1.3, 0.7, 2.9, 4.5], "r²SCAN+rVV10": [0.32, 1.34, 0.3, 2.6, 4.2], "optB88-vdW": [0.27, 1.33, 0.4, 2.6, 4.2], "RPBE": [0.35, 1.34, 0.2, 2.5, 4.1], "bonds_at_the_saddle": "C–H 1.62 Å", "log10_prefactor": 14.3}, {"step": "C2* → 2 C*", "times": "2/3", "rev-vdW-DF2": [-0.5, 1.18, 0.6, 2.8, 4.3], "r²SCAN+rVV10": [-0.77, 1.17, 0.7, 2.9, 4.3], "optB88-vdW": [-0.38, 1.28, -0.5, 1.8, 3.5], "RPBE": [-0.2, 1.53, -3.1, -0.4, 1.6], "bonds_at_the_saddle": "C–C 2.00 Å", "log10_prefactor": 13.1}, {"step": "C2* + CH* → CHCC*", "times": "4/3", "rev-vdW-DF2": [0.06, 0.84, 3.8, 5.3, 6.4], "r²SCAN+rVV10": [0.04, 0.82, 3.9, 5.4, 6.5], "optB88-vdW": [0.09, 0.9, 3.1, 4.7, 5.9], "RPBE": [0.08, 0.76, 4.6, 6.0, 7.0], "bonds_at_the_saddle": "C–C 1.98 Å", "log10_prefactor": 12.7}, {"step": "CH* → C* + H*", "times": "2/3", "rev-vdW-DF2": [0.9, 4.3, 5.9, 6.9], "r²SCAN+rVV10": [-0.25, 0.85, 4.9, 6.3, 7.3], "optB88-vdW": [-0.1, 0.95, 3.8, 5.4, 6.6], "RPBE": [0.11, 1.14, 1.8, 3.8, 5.2], "bonds_at_the_saddle": "C–H 1.53 Å", "log10_prefactor": 13.8}, {"step": "CHCC* + H* → CH2CC*", "times": "47/3", "rev-vdW-DF2": [-0.03, 0.8, 4.1, 5.7, 6.7], "r²SCAN+rVV10": [0.09, 0.86, 3.5, 5.1, 6.3], "optB88-vdW": [-0.1, 0.85, 3.6, 5.2, 6.3], "RPBE": [-0.39, 0.74, 4.8, 6.2, 7.2], "bonds_at_the_saddle": "C–H 1.62 Å", "log10_prefactor": 12.7}, {"step": "C* + N* → CN*", "times": "2", "rev-vdW-DF2": [0.11, 2.07, -8.5, -4.7, -2.0], "r²SCAN+rVV10": [0.22, 2.3, -11.0, -6.7, -3.7], "optB88-vdW": [0.06, 2.01, -7.9, -4.2, -1.6], "RPBE": [-0.34, 1.9, -6.7, -3.2, -0.8], "bonds_at_the_saddle": "C–N 1.89 Å", "log10_prefactor": 13.5}, {"step": "CN* + H* → HCN*", "times": "2", "rev-vdW-DF2": [0.03, 1.0, 2.5, 4.3, 5.7], "r²SCAN+rVV10": [0.03, 1.07, 1.7, 3.7, 5.1], "optB88-vdW": [0.02, 1.03, 2.2, 4.1, 5.4], "RPBE": [0.11, 0.99, 2.5, 4.4, 5.7], "bonds_at_the_saddle": "C–H 1.41 Å", "log10_prefactor": 13.1}, {"step": "HCN* → HCN(g)", "times": "2", "rev-vdW-DF2": [2.29, 2.29, -6.8, -2.6, 0.3], "r²SCAN+rVV10": [2.67, 2.67, -10.8, -5.9, -2.5], "optB88-vdW": [2.17, 2.17, -5.5, -1.6, 1.2], "RPBE": [1.47, 1.47, 1.9, 4.6, 6.4], "log10_prefactor": 17.5}, {"step": "2 H* → H2*, with no saddle by assumption", "times": "5/2", "note": "Many starts of H2* fell apart as they relaxed on the learned potential PET-MAD, so the simulation lets it split and rejoin with no saddle, beside any path that has one. DFT didn't test that.", "reaction_energy_eV": {"rev-vdW-DF2": 1.43, "r²SCAN+rVV10": 1.67, "optB88-vdW": 1.3, "RPBE": 1.2}}, {"step": "H2* → H2(g)", "times": "5/2", "rev-vdW-DF2": [0.04, 0.04, 11.6, 11.5, 11.4], "r²SCAN+rVV10": [0.04, 0.04, 11.7, 11.6, 11.5], "optB88-vdW": [0.05, 0.05, 11.5, 11.4, 11.3], "RPBE": [0.0, 0.0, 12.1, 11.9, 11.8], "log10_prefactor": 11.9}, {"step": "Co* → Co(s)", "note": "r²SCAN+rVV10's energy is left out, since the adatom's borrowed change with spin wouldn't cancel against the solid's own. That functional's simulation still uses it.", "reaction_energy_eV": {"rev-vdW-DF2": -0.96, "optB88-vdW": -0.91, "RPBE": -0.7}}, {"step": "Co(s) + Al* → CoAl(s)", "reaction_energy_eV": {"rev-vdW-DF2": -0.65, "r²SCAN+rVV10": -0.53, "optB88-vdW": -0.62, "RPBE": -0.77}}]}, {"dose": "AlH(CH3)2", "sum": "AlH(CH3)2(g) + 53/3 CH2CC* → Al* + 5 C2H4(g) + 43/3 CHCC* + 2 CH4(g)", "steps": [{"step": "AlH(CH3)2(g) → AlH(CH3)2*", "rev-vdW-DF2": [-2.56, 0.0, 3.7, 4.8, 4.9], "r²SCAN+rVV10": [-2.85, 0.0, 2.7, 4.1, 4.8], "optB88-vdW": [-2.49, 0.0, 3.6, 4.7, 4.9], "RPBE": [-1.82, 0.0, 4.6, 5.0, 4.9]}, {"step": "AlH(CH3)2* → AlH(CH3)* + CH3*", "note": "Its lowest proposed path had no saddle. Any further barrier is the height of a pose on that path over the lowest one.", "rev-vdW-DF2": [-0.62, 0.0, 13.0, 13.1, 13.0], "r²SCAN+rVV10": [-0.85, 0.0, 13.0, 13.1, 13.1], "optB88-vdW": [-0.47, 0.0, 12.2, 12.2, 12.2], "RPBE": [-0.44, 0.06, 11.5, 11.6, 11.7], "log10_prefactor": 13.1}, {"step": "AlH(CH3)* → Al(CH3)* + H*", "rev-vdW-DF2": [-0.12, 0.02, 13.0, 13.1, 13.1], "r²SCAN+rVV10": [-0.09, 0.04, 13.0, 13.1, 13.1], "optB88-vdW": [-0.1, 0.03, 13.0, 13.1, 13.1], "RPBE": [-0.11, 0.03, 13.0, 13.1, 13.1], "bonds_at_the_saddle": "Al–H 2.30 Å", "log10_prefactor": 13.3}, {"step": "CH2CC* → CHCC* + H*", "times": "53/3", "rev-vdW-DF2": [0.03, 0.83, 4.7, 6.0, 6.9], "r²SCAN+rVV10": [-0.09, 0.77, 5.3, 6.5, 7.3], "optB88-vdW": [0.1, 0.95, 3.4, 4.9, 6.0], "RPBE": [0.39, 1.12, 3.3, 4.6], "bonds_at_the_saddle": "C–H 1.62 Å", "log10_prefactor": 13.2}, {"step": "CHCC* → C2* + CH*", "times": "10/3", "rev-vdW-DF2": [-0.06, 0.77, 4.9, 6.3, 7.3], "r²SCAN+rVV10": [-0.04, 0.78, 4.9, 6.3, 7.2], "optB88-vdW": [-0.09, 0.81, 4.5, 6.0, 7.0], "RPBE": [-0.08, 0.68, 5.9, 7.2, 8.0], "bonds_at_the_saddle": "C–C 1.98 Å", "log10_prefactor": 13.1}, {"step": "Al(CH3)* → Al* + CH3*", "rev-vdW-DF2": [0.53, 1.29, 0.8, 2.4], "r²SCAN+rVV10": [0.5, 1.38, -2.5, 0.0, 1.7], "optB88-vdW": [0.64, 1.37, -2.4, 0.1, 1.8], "RPBE": [0.96, 1.66, -5.5, -2.5, -0.4], "bonds_at_the_saddle": "Al–C 2.38 Å", "log10_prefactor": 12.1}, {"step": "C2* + H* → CHC*", "times": "10/3", "rev-vdW-DF2": [-0.28, 1.02, 2.3, 4.2, 5.5], "r²SCAN+rVV10": [-0.32, 1.02, 2.3, 4.2, 5.5], "optB88-vdW": [-0.27, 1.06, 1.8, 3.8, 5.2], "RPBE": [-0.35, 0.99, 2.5, 4.4, 5.7], "bonds_at_the_saddle": "C–H 1.62 Å", "log10_prefactor": 13.1}, {"step": "CHC* + H* → CH2C*", "times": "10/3", "rev-vdW-DF2": [0.02, 0.92, 3.8, 5.5, 6.7], "r²SCAN+rVV10": [0.06, 0.96, 3.3, 5.1, 6.4], "optB88-vdW": [0.0, 0.95, 3.4, 5.2, 6.5], "RPBE": [-0.16, 0.81, 4.9, 6.4, 7.5], "bonds_at_the_saddle": "C–H 1.48 Å", "log10_prefactor": 13.6}, {"step": "CH2C* + H* → CH2CH*", "times": "10/3", "rev-vdW-DF2": [0.51, 0.88, 3.4, 5.1, 6.2], "r²SCAN+rVV10": [0.62, 1.01, 2.1, 4.0, 5.3], "optB88-vdW": [0.47, 0.86, 3.6, 5.2, 6.4], "RPBE": [0.46, 0.91, 3.1, 4.8, 6.0], "bonds_at_the_saddle": "C–H 1.58 Å", "log10_prefactor": 12.8}, {"step": "CH2CH* + H* → C2H4*", "times": "10/3", "rev-vdW-DF2": [0.2, 0.5, 7.4, 8.4, 9.1], "r²SCAN+rVV10": [0.22, 0.52, 7.3, 8.3, 9.0], "optB88-vdW": [0.18, 0.52, 7.3, 8.3, 9.0], "RPBE": [0.16, 0.51, 7.4, 8.3, 9.0], "bonds_at_the_saddle": "C–H 1.70 Å", "log10_prefactor": 12.8}, {"step": "CH3* + H* → CH4*", "times": "2", "rev-vdW-DF2": [0.46, 1.06, 2.0, 4.1, 5.6], "r²SCAN+rVV10": [0.7, 1.21, 0.3, 2.7, 4.4], "optB88-vdW": [0.29, 1.0, 2.6, 4.6, 6.0], "RPBE": [-0.03, 0.9, 3.7, 5.5, 6.7], "bonds_at_the_saddle": "C–H 1.51 Å", "log10_prefactor": 13.4}, {"step": "CH4* → CH4(g)", "times": "2", "rev-vdW-DF2": [0.12, 0.12, 11.6, 11.6, 11.6], "r²SCAN+rVV10": [11.5, 11.5, 11.5], "optB88-vdW": [0.15, 0.15, 11.2, 11.3, 11.3], "RPBE": [-0.05, 0.0, 13.0, 13.1, 12.8], "log10_prefactor": 12.6}, {"step": "CH* + H* → CH2*", "times": "10/3", "rev-vdW-DF2": [0.65, 0.69, 5.7, 7.0, 8.0], "r²SCAN+rVV10": [0.65, 0.7, 5.6, 6.9, 7.9], "optB88-vdW": [0.65, 0.71, 5.5, 6.9, 7.9], "RPBE": [0.62, 0.68, 5.8, 7.1, 8.1], "bonds_at_the_saddle": "C–H 1.50 Å", "log10_prefactor": 13.1}, {"step": "2 CH2* → C2H4*", "times": "5/3", "rev-vdW-DF2": [-0.62, 0.65, 3.8, 5.2, 6.2], "r²SCAN+rVV10": [-0.45, 0.92, 0.9, 2.8, 4.2], "optB88-vdW": [-0.73, 0.53, 5.1, 6.3, 7.1], "RPBE": [-0.71, 0.49, 5.5, 6.6, 7.4], "bonds_at_the_saddle": "C–C 1.98 Å", "log10_prefactor": 10.9}, {"step": "C2H4* → C2H4(g)", "times": "5", "rev-vdW-DF2": [1.4, 1.4, 2.4, 5.0, 6.7], "r²SCAN+rVV10": [1.69, 1.69, -0.7, 2.4, 4.5], "optB88-vdW": [1.25, 1.25, 4.0, 6.3, 7.8], "RPBE": [0.61, 0.61, 10.8, 11.9, 12.6], "log10_prefactor": 17.2}]}]}, "competing_reactions": {"fastest_steps_of_each_reactant_and_ligand": {"Co(iPr-amd)2*": [{"step": "Co(iPr-amd)2* → Co(CH3CH(CH2)NC(CH3)NCH(CH3)CH3)(iPr-amd)* + H*", "values": "as above"}, {"step": "Co(iPr-amd)2* → Co(iPr-amd)* + iPr-amd*", "note": "Its top is the highest of several saddles.", "rev-vdW-DF2": [-1.31, 0.62, 4.1, 5.2, 5.9], "r²SCAN+rVV10": [7.4, 7.9, 8.2], "optB88-vdW": [-1.06, 0.81, 2.1, 3.5, 4.5], "RPBE": [-0.94, 1.41, -4.3, -1.8, 0.0], "bonds_at_the_saddle": "Co–N 2.64 Å", "log10_prefactor": 10.6}, {"step": "Co(iPr-amd)2* → Co(iPr-amd)2(g)", "rev-vdW-DF2": [2.75, 2.75, -8.0, -2.9, 0.6], "r²SCAN+rVV10": [2.15, 2.15, -1.6, 2.4, 5.1], "optB88-vdW": [2.95, 2.95, -10.2, -4.7, -0.9], "RPBE": [-0.74, 0.0, 13.0, 13.1, 13.1], "log10_prefactor": 21.3}], "AlH(CH3)2*": [{"step": "AlH(CH3)2* → Al(CH3)2* + H*", "rev-vdW-DF2": [-0.03, 0.03, 13.0, 13.1, 13.1], "r²SCAN+rVV10": [0.01, 0.04, 13.0, 13.1, 13.1], "optB88-vdW": [-0.01, 0.04, 13.0, 13.1, 13.1], "RPBE": [-0.04, 0.02, 13.0, 13.1, 13.1], "bonds_at_the_saddle": "Al–H 2.33 Å", "log10_prefactor": 13.3}, {"step": "AlH(CH3)2* → AlH(CH3)* + CH3*", "values": "as above"}, {"step": "AlH(CH3)2* → AlH(CH3)2(g)", "rev-vdW-DF2": [2.56, 2.56, -9.7, -5.1, -1.9], "r²SCAN+rVV10": [2.85, 2.85, -12.9, -7.7, -4.2], "optB88-vdW": [2.49, 2.49, -9.0, -4.5, -1.4], "RPBE": [1.82, 1.82, -1.8, 1.4, 3.6], "log10_prefactor": 17.3}], "iPr-amd*": [{"step": "iPr-amd* → CH3CH(CH2)NC(CH3)NCH(CH3)CH3* + H*", "values": "as above"}], "CH3*": [{"step": "CH3* → CH2* + H*", "rev-vdW-DF2": [-0.11, 0.39, 9.9, 10.5, 10.9], "r²SCAN+rVV10": [-0.19, 0.43, 9.5, 10.2, 10.6], "optB88-vdW": [-0.01, 0.43, 9.4, 10.1, 10.6], "RPBE": [-0.02, 0.44, 9.4, 10.1, 10.5], "bonds_at_the_saddle": "C–H 1.72 Å", "log10_prefactor": 13.9}, {"step": "CH3* → CH3(g)", "rev-vdW-DF2": [2.3, 2.3, -7.2, -3.0, -0.2], "r²SCAN+rVV10": [2.32, 2.32, -7.3, -3.2, -0.3], "optB88-vdW": [2.18, 2.18, -5.8, -1.9, 0.8], "RPBE": [1.69, 1.69, -0.7, 2.3, 4.4], "log10_prefactor": 17.2}]}, "the_precursor_alone": {"about": "One dose and purge of the precursor on the clean face at 400 °C, in rev-vdW-DF2's simulation.", "gases_given_off_less_taken_up_per_nm2": {"H2(g)": 7.7, "CH3CN(g)": 0.91, "Co(iPr-amd)2(g)": -0.53, "HCN(g)": 0.05}, "left_on_each_nm2": {"C2*": 2.2, "CN*": 1.2, "C*": 1.0, "Co*": 0.21}, "one_of_its_routes": "Co(iPr-amd)2(g) → Co(s) + 2 CH3CN(g) + 14 H2(g) + 4 C2* + 2 CN* + 2 C*", "steps": [{"step": "Co(iPr-amd)2(g) → Co(iPr-amd)2*", "values": "as above"}, {"step": "Co(iPr-amd)2* → Co(CH3CH(CH2)NC(CH3)NCH(CH3)CH3)(iPr-amd)* + H*", "values": "as above"}, {"step": "Co(CH3CH(CH2)NC(CH3)NCH(CH3)CH3)(iPr-amd)* → Co(iPr-amd)* + CH3CH(CH2)NC(CH3)NCH(CH3)CH3*", "values": "as above"}, {"step": "Co(iPr-amd)* → Co* + iPr-amd*", "values": "as above"}, {"step": "iPr-amd* → CH3CH(CH2)NC(CH3)NCH(CH3)CH3* + H*", "values": "as above"}, {"step": "CH3CH(CH2)NC(CH3)NCH(CH3)CH3* → CH3CH(CH)NC(CH3)NCH(CH3)CH3* + H*", "times": "2", "values": "as above"}, {"step": "CH3CH(CH)NC(CH3)NCH(CH3)CH3* → CH3CH(CH3)NC(CH3)N* + CH3CHCH*", "times": "2", "values": "as above"}, {"step": "CH3CH(CH3)NC(CH3)N* → CH3CH(CH2)NC(CH3)N* + H*", "times": "2", "values": "as above"}, {"step": "CH3CH(CH2)NC(CH3)N* → CH3C(N)NCH(CH2)CH2* + H*", "times": "2", "values": "as above"}, {"step": "CH3C(N)NCH(CH2)CH2* → CH3C(N)NCH(CH)CH2* + H*", "times": "2", "values": "as above"}, {"step": "CH3C(N)NCH(CH)CH2* → CH3C(N)N* + CH2CHCH*", "times": "2", "values": "as above"}, {"step": "CH3C(N)N* → CH3CN* + N*", "times": "2", "values": "as above"}, {"step": "CH2CHCH* → CHCHCH* + H*", "times": "2", "values": "as above"}, {"step": "CH3CHCH* → CH3CHC* + H*", "times": "2", "values": "as above"}, {"step": "CHCHCH* → C2H2* + CH*", "times": "2", "values": "as above"}, {"step": "CH3CHC* → CH3CC* + H*", "times": "2", "values": "as above"}, {"step": "CH3CC* → CH2CC* + H*", "times": "2", "values": "as above"}, {"step": "CH2CC* → CHCC* + H*", "times": "2", "values": "as above"}, {"step": "CH3CN* → CH3CN(g)", "times": "2", "values": "as above"}, {"step": "CHCC* → C2* + CH*", "times": "2", "values": "as above"}, {"step": "C2H2* → CHC* + H*", "times": "2", "values": "as above"}, {"step": "CHC* → C2* + H*", "times": "2", "values": "as above"}, {"step": "CH* → C* + H*", "times": "4", "values": "as above"}, {"step": "C* + N* → CN*", "times": "2", "values": "as above"}, {"step": "2 H* → H2*, with no saddle by assumption", "times": "14", "values": "as above"}, {"step": "H2* → H2(g)", "times": "14", "values": "as above"}, {"step": "Co* → Co(s)", "values": "as above"}]}, "by_thermodynamics": {"about": "Each reactant's most favourable overall reaction by itself or with the film, whatever its rate, among the calculated solids and this network's gases, by rev-vdW-DF2's free energy at 300 °C.", "Co(iPr-amd)2": {"reaction": "4 CoAl(s) + Co(iPr-amd)2(g) → 4 AlN(s) + 5 Co(s) + 15/2 C(s) + 17/2 CH4(g)", "electronic energy, and free energy at 200, 300 and 400 °C with each gas at 1 bar, in eV": {"rev-vdW-DF2": [-12.08, -17.25, -18.17, -19.05], "r²SCAN+rVV10": [-13.03, -18.2, -19.11, -20.0], "optB88-vdW": [-12.96, -18.13, -19.04, -19.93], "RPBE": [-10.82, -15.99, -16.9, -17.79]}, "agreement": "The functionals agree on the sign at 300 °C, where they differ by up to 2.21 eV, or 12% of its mean size."}, "AlH(CH3)2": {"reaction": "4/9 CoAl(s) + AlH(CH3)2(g) → 2/9 Co2Al5(s) + 1/12 Al4C3(s) + 7/4 CH4(g)", "electronic energy, and free energy at 200, 300 and 400 °C with each gas at 1 bar, in eV": {"rev-vdW-DF2": [-1.83, -1.82, -1.85, -1.86], "r²SCAN+rVV10": [-1.96, -1.96, -1.98, -2.0], "optB88-vdW": [-1.71, -1.71, -1.73, -1.74], "RPBE": [-1.72, -1.72, -1.74, -1.76]}, "agreement": "The functionals agree on the sign at 300 °C, where they differ by up to 0.25 eV, or 14% of its mean size."}}, "decomposition_in_the_gas": {"method": "Single points in Gaussian bases in our DFT code, on PBE0-D3(BJ) structures, for the single steps that a search with the learned potential OrbMol-v2 found likeliest. Saddles have transition-state theory's rates, and bonds that break without one a ceiling, from rejoining at every collision. The rates are for 10 Pa of the vapour in 100 Pa of N2, and are forward ones alone, so less is lost where the products rejoin. Surfaces, chains and routes of several steps aren't counted, and can be far faster. Against 5 measured rates of silanes' and aluminium alkyls' eliminations at high pressure, the rates were off by a mean factor of 18.1 in ωB97M-V, 19.8 in PBE0-D3(BJ) and 86.0 in r²SCAN-D4. As free-energy barriers, in ωB97M-V, 8 differences between them of over 0.2 eV (0.68 on average) were 29% off, and 100% had the right sign. So ωB97M-V missed our pass mark (tenfold, with differences under 50% off and 85% right in sign). No transition metal's rate was checked, nor the slowing at low pressure. These rates aren't in the simulation.", "Co(iPr-amd)2": {"fastest_at_400_°C": "Co(iPr-amd)2 → CoH(iPr-amd) + CH3CH(CH3)NC(CH3)NC(CH3)CH3", "log10 of the calculated channels' forward rate per second at 200, 300 and 400 °C": {"ωB97M-V": [-5.5, -2.3, 0.0], "PBE0-D3(BJ)": [-6.2, -1.9, 0.3], "r²SCAN-D4": [-5.7, -0.9, 1.3], "ωB97M(2)": [-6.5, -2.5, -0.1]}}, "AlH(CH3)2": {"fastest_at_400_°C": "AlH(CH3)2 → AlH(CH3) + CH3", "log10 of a ceiling on the calculated channels' forward rate per second at 200, 300 and 400 °C": {"ωB97M-V": [-20.9, -14.0, -9.5], "PBE0-D3(BJ)": [-19.9, -12.5, -7.8], "r²SCAN-D4": [-18.8, -11.5, -6.9], "ωB97M(2)": [-21.1, -13.9, -9.3], "CCSD(T)": [-20.2, -13.2, -8.7]}, "notes_on_the_results": {"doubts": ["The splitting of Al2H2(CH3)4 or Al3H3(CH3)6 isn't counted as decomposition. In ωB97M-V, under 0.1% of the formula units in 10 Pa are single AlH(CH3)2 at 100 °C, and 99.9% at 400 °C. The total lacks their reactions with each other, and the oligomers' own channels."]}}}}, "simulated_growth": {"about": "Simulated every 25 °C. Growth is the metal's atoms a nm² in the last cycle, and counts from 0.15. It's unlimited, as in chemical vapour deposition, if it's over 30 or if a dose of the precursor by itself still deposits over a quarter as much after 200 to 1,900 s of it, on the shared steps, which lack any traps or routes that this cycle's add. That deposit may then still be changing, by tenfold or more. What one reactant deposits otherwise is named at about that share, and etching is a net loss of the metal. Such rates assume an endless supply of gas. Self-limited growth needn't be saturated, since the cycle may clear the residues that stop a reactant by itself. A window is where growth is self-limited, the metal's share of the deposit is within 9 at.% of the film's, the precursor doesn't go on depositing with its residues, and no foreign solid is named. One is named only if it's favoured at the end of every dose (in unlimited growth, of the precursor's), among the elements and the incomplete set of compounds, nearly all binary, that were calculated. The face also has to hold over one atom a nm² of each of its foreign elements, even if only in whole ligands, so a solid may be favoured within a window too. Of several, the one that gains most for each of its atoms is named, though another may be more stable. Where the cycles swing, and no solid passes that test in all of them, one that passes it in over half of them is named. All four functionals put every checked deposition from a halide, a carbonyl or RuO4 too far uphill, by about half of its enthalpy's mean size, so a lack of growth, or etching, may be false even where they agree.", "doubt": "As the precursor lands, a ligand already lets go of much of its hold on the metal, so its binding includes that, and its first barriers aren't those of the whole molecule. Whether a search finds such a form is partly chance, and can make similar precursors' binding differ by over 2 eV. The precursor's carbon has no sink in the model's main runs, so any that stays shuts the face, and limits the growth by assumption. A lack of deposition by the precursor alone, or a window's upper end, is therefore no sign that it's stable. In the other limit, if its carbon can also become graphite with no barrier, which may be too easy, the precursor alone first goes on depositing at 475 °C in rev-vdW-DF2. Only bare C atoms and chains become graphite, so any other fragments can jam the face, and delay that by over 100 K. Each functional takes free Co(iPr-amd)2 at its own lowest spin, with 1 unpaired electron in rev-vdW-DF2, but 3 in r²SCAN+rVV10 and 3 in RPBE. On the face they all began from rev-vdW-DF2's spin, so one that favours another may bind it too weakly, by up to several tenths of an eV.", "rev-vdW-DF2": {"outcomes": {"50 to 150 °C": "no growth of CoAl, with solid C favoured", "175 °C": "no growth of CoAl, with solid C favoured; the co-reactant by itself, from the clean face, goes on depositing its own metal", "200 to 225 °C": "the cycles deposit an excess of the co-reactant's metal, with solid C favoured; the co-reactant by itself, from the clean face, goes on depositing its own metal", "250 to 350 °C": "no growth of CoAl, with solid C favoured", "375 to 650 °C": "the cycles deposit an excess of the co-reactant's metal, with solid C favoured; the co-reactant by itself, from the clean face, goes on depositing its own metal"}, "°C": [100, 150, 200, 250, 300, 350, 400], "Co in a cycle": [0, 0, 0, 0, 0, 0, 0], "Al in a cycle": [0, 2.7, 0, 0, 0.05, 3.5], "Co from the precursor alone, with no sink for its carbon": [0, 0, 0, 0, 0, 0, 0], "Co from the precursor alone, if its residues can form solids, and its carbon graphite, with no barrier": [0, 0.014, 0.0054, 0, 0, 0.008, 0.0084], "atoms from AlH(CH3)2 alone, in one dose after a long exposure of the clean face": [0, 0, 2.6, 0, 0, 0, 1.4], "still_changing_in_the_last_cycle": "150 and 350 °C", "where_the_layer_swings_from_cycle_to_cycle_so_that_the_last_ones'_mean_is_given": "375 to 425 °C", "C left in broken ligands by its first dose": [13, 13, 12, 10, 8.7, 7.7, 6.6], "at_350_°C_where_the_cycles_give_no_growth": {"left_on_each_nm2": {"Al*": 14, "Al(CH3)*": 8.8, "CHCC*": 3.0, "CH2CC*": 2.7}}}, "r²SCAN+rVV10": {"outcomes": {"50 to 175 °C": "no growth of CoAl, with solid C favoured", "200 °C": "no growth of CoAl, with solid AlN favoured; the co-reactant by itself, from the clean face, goes on depositing its own metal", "225 to 300 °C": "the cycles deposit an excess of the co-reactant's metal, with solid C favoured; the co-reactant by itself, from the clean face, goes on depositing its own metal", "325 to 350 °C": "no growth of CoAl, with solid C favoured", "375 to 425 °C": "the cycles deposit an excess of the co-reactant's metal, with solid C favoured", "450 to 650 °C": "the cycles deposit an excess of the co-reactant's metal, with solid C favoured; the co-reactant by itself, from the clean face, goes on depositing its own metal"}, "°C": [100, 150, 200, 250, 300, 350, 400], "Co in a cycle": [0, 0, 0, 0, 0, 0, 0], "Al in a cycle": [0, 0.0091, 0.28, 5.3, 20, 0, 70], "Co from the precursor alone, with no sink for its carbon": [0, 0, 0, 0, 0, 0, 0], "Co from the precursor alone, if its residues can form solids, and its carbon graphite, with no barrier": [0, 0, 0.0099, 0, 0, 0, 0], "atoms from AlH(CH3)2 alone, in one dose after a long exposure of the clean face": [0, 0, 0.26, 5.2, 68, 0, 0.016], "where_the_layer_swings_from_cycle_to_cycle_so_that_the_last_ones'_mean_is_given": "375 to 425 °C", "C left in broken ligands by its first dose": [15, 13, 13, 12, 9.0, 7.3, 5.6], "at_350_°C_where_the_cycles_give_no_growth": {"left_on_each_nm2": {"Al*": 14, "Al(CH3)*": 8.8, "CH2CC*": 3.6, "CHCC*": 2.2}}}, "optB88-vdW": {"outcomes": {"50 to 100 °C": "no growth of CoAl, with solid C favoured", "125 °C": "no growth of CoAl, with solid AlN favoured", "150 to 175 °C": "no growth of CoAl, with solid C favoured", "200 °C": "no growth of CoAl, with solid C favoured; the co-reactant by itself, from the clean face, goes on depositing its own metal", "225 to 375 °C": "no growth of CoAl, with solid C favoured", "400 °C": "the cycles deposit an excess of the co-reactant's metal, with solid C favoured", "425 to 650 °C": "the cycles deposit an excess of the co-reactant's metal, with solid C favoured; the co-reactant by itself, from the clean face, goes on depositing its own metal"}, "°C": [100, 150, 200, 250, 300, 350, 400], "Co in a cycle": [0, 0, 0, 0, 0, 0, 0], "Al in a cycle": [0, 0, 0.4, 0, 0, 0, 1.0], "Co from the precursor alone, with no sink for its carbon": [0, 0, 0, 0, 0, 0, 0], "Co from the precursor alone, if its residues can form solids, and its carbon graphite, with no barrier": [0, 0.017, 0.0068, 0, 0, 0.0054, 0.024], "atoms from AlH(CH3)2 alone, in one dose after a long exposure of the clean face": [0, 0, 0.3, 0, 0, 0, 0.0065], "still_changing_in_the_last_cycle": "175 °C", "where_the_layer_swings_from_cycle_to_cycle_so_that_the_last_ones'_mean_is_given": "375 to 425 °C", "C left in broken ligands by its first dose": [12, 13, 12, 8.7, 8.1, 7.6, 7.4], "at_375_°C_where_the_cycles_give_no_growth": {"left_on_each_nm2": {"Al*": 14, "Al(CH3)*": 8.8, "CHCC*": 2.9, "CH2CC*": 2.7}}}, "RPBE": {"outcomes": {"50 to 275 °C": "no growth of CoAl, with solid C favoured", "300 °C": "no growth of CoAl, with solid C favoured; the co-reactant by itself, from the clean face, goes on depositing its own metal", "325 to 650 °C": "the cycles deposit an excess of the co-reactant's metal, with solid C favoured; the co-reactant by itself, from the clean face, goes on depositing its own metal"}, "°C": [100, 150, 200, 250, 300, 350, 400], "Co in a cycle": [0, 0, 0, 0, 0, 0, 0], "Al in a cycle": [0, 0, 0, 0, 0.63, 6.5, 40], "Co from the precursor alone, with no sink for its carbon": [0, 0, 0, 0, 0, 0, 0], "Co from the precursor alone, if its residues can form solids, and its carbon graphite, with no barrier": [0, 0, 0, 0, 0, 0, 0], "atoms from AlH(CH3)2 alone, in one dose after a long exposure of the clean face": [0, 0, 0, 0, 0.43, 5.6, 40], "still_changing_in_the_last_cycle": "275 °C", "C left in broken ligands by its first dose": [0, 0, 0, 0, 0, 0, 0], "at_300_°C_where_the_cycles_give_no_growth": {"left_on_each_nm2": {"Al*": 13, "Al(CH3)*": 8.6, "C2*": 1.9, "CH2CC*": 1.7}}}, "rev-vdW-DF2, if every adsorbate crowds every other": {"50 to 300 °C": "no growth of CoAl, with solid C favoured", "325 to 350 °C": "no growth of CoAl, with solid C favoured; the co-reactant by itself, from the clean face, goes on depositing its own metal", "375 to 650 °C": "the cycles deposit an excess of the co-reactant's metal, with solid C favoured; the co-reactant by itself, from the clean face, goes on depositing its own metal"}}, "one_simulated_cycle": {"about": "The mean of the last 29 of the 100 cycles, which swing, of rev-vdW-DF2's simulation at 400 °C, on each nm². Only the largest amounts are given.", "doses": [{"dose": "Co(iPr-amd)2", "gases_given_off_less_taken_up": {"H2(g)": 0.074, "C2H2(g)": 0.043}, "left_after_its_purge": {"Al*": 14, "Al(CH3)*": 8.8, "CH2CC*": 2.9, "CHCC*": 2.8}, "change_in_solids": {}}, {"dose": "AlH(CH3)2", "gases_given_off_less_taken_up": {"H2(g)": 7.8, "AlH(CH3)2(g)": -3.5, "C2H2(g)": 3.0, "CH3(g)": 0.83, "CH4(g)": 0.017}, "left_after_its_purge": {"Al*": 14, "Al(CH3)*": 8.8, "CH2CC*": 3.1, "CHCC*": 2.6}, "change_in_solids": {"Al(s)": 3.5}}]}, "simulated_window_up_to_400_°C": {"rev-vdW-DF2": "none", "r²SCAN+rVV10": "none", "optB88-vdW": "none", "RPBE": "none", "agreement": "No functional has one.", "rev-vdW-DF2, if every adsorbate crowds every other": "none"}}